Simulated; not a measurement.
{"series": "Splitting the dimer of MMe2(NMe2), in the gas", "what_changes": "the central atom, M", "about": "These values are gathered from the members' own records, and the series may have further members that aren't given here. A pair of members is compared in the methods that have both. The methods disagree on it if two put it in opposite orders, each by more than any stated margin, and it's otherwise too close to tell if one is within that margin. Signs are counted likewise. A percentage is null where the mean size is within the margin. Agreement between methods doesn't show that they're right.", "quantities": [{"quantity": "the reaction's enthalpy at 298 K, in kJ/mol", "methods_and_checks": ["Single points, in Gaussian bases, on PBE0-D3(BJ) structures, with shared vibrational and spin–orbit terms. CCSD(T) is in a triple-zeta basis, with MP2's correction to quadruple zeta. A member may never have been made. The check that follows covers only the members that are marked as within it. On 20 measured enthalpies of splitting dimers (halides of Li, Na, K, Al, Ga, In, Sn and Fe, and Al2Me6), ωB97M-V is off by a mean of 5 kJ/mol (3.1%), and passes the marks that were set beforehand."], "members": [{"member": "BMe2(NMe2)", "note": "The dimer is bridged by 2 NMe2.", "ωB97M-V": 49.4, "PBE0-D3(BJ)": 42.9, "r²SCAN-D4": 36.4, "ωB97M(2)": 52.1, "CCSD(T)": 56.6}, {"member": "AlMe2(NMe2)", "note": "The dimer is bridged by 2 NMe2.", "ωB97M-V": 231.2, "PBE0-D3(BJ)": 229.7, "r²SCAN-D4": 227.8, "ωB97M(2)": 228.4, "CCSD(T)": 231.5}, {"member": "GaMe2(NMe2)", "note": "The dimer is bridged by 2 NMe2.", "ωB97M-V": 188.3, "PBE0-D3(BJ)": 180.8, "r²SCAN-D4": 182.8, "ωB97M(2)": 191.3, "CCSD(T)": 196.1}, {"member": "InMe2(NMe2)", "note": "The dimer is bridged by 2 NMe2.", "ωB97M-V": 205.4, "PBE0-D3(BJ)": 193.8, "r²SCAN-D4": 196.2, "ωB97M(2)": 207.6, "CCSD(T)": 210.9}], "agreement": {"margin": 4.0, "all methods": {"on_each_member's_sign": {"agree": 4, "disagree": 0}, "on_each_pair's_order": {"agree": 6, "disagree": 0}}, "PBE0-D3(BJ) against ωB97M-V": {"on_each_member's_sign": {"agree": 4, "disagree": 0}, "on_each_pair's_order": {"agree": 6, "disagree": 0}, "mean_difference": -6.77, "mean_absolute_difference_as_percent_of_the_mean_size": 4.0, "mean_absolute_difference_in_changes_between_members_as_percent_of_their_mean_size": 5.6}, "r²SCAN-D4 against ωB97M-V": {"on_each_member's_sign": {"agree": 4, "disagree": 0}, "on_each_pair's_order": {"agree": 6, "disagree": 0}, "mean_difference": -7.77, "mean_absolute_difference_as_percent_of_the_mean_size": 4.6, "mean_absolute_difference_in_changes_between_members_as_percent_of_their_mean_size": 5.8}, "ωB97M(2) against ωB97M-V": {"on_each_member's_sign": {"agree": 4, "disagree": 0}, "on_each_pair's_order": {"agree": 6, "disagree": 0}, "mean_difference": 1.28, "mean_absolute_difference_as_percent_of_the_mean_size": 1.6, "mean_absolute_difference_in_changes_between_members_as_percent_of_their_mean_size": 3.2}, "CCSD(T) against ωB97M-V": {"on_each_member's_sign": {"agree": 4, "disagree": 0}, "on_each_pair's_order": {"agree": 6, "disagree": 0}, "mean_difference": 5.2, "mean_absolute_difference_as_percent_of_the_mean_size": 3.1, "mean_absolute_difference_in_changes_between_members_as_percent_of_their_mean_size": 4.3}}}]}